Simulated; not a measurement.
{"material": "amorphous SiO₂/largely crystalline HfO₂ with an oxide layer of 75% Yb and 25% Ti", "family": "dipole layers between amorphous silica and largely crystalline hafnia", "design": {"dopant": "Ti", "codopant": "Yb", "share": 75}, "added_cations_1e14_per_cm2": {"Ti": 1.81, "Yb": 5.44}, "method": "Learned potentials made this structure. NEP89 quenched the two films, and PET-MAD relaxed them, and then, with every mass set to 25 u, melted the middle of the stack at 5000 K, held it at 3200 K for 4.5 ps, cooled it to 1400 K in 9 ps and then to 100 K, and relaxed it. r²SCAN in VASP at 420 eV (PAW, Γ point, dipole correction) then relaxed it for up to 12 steps, towards 0.12 eV/Å. Atoms tagged 0 stayed where the potentials put them, and those tagged 2 moved as one body. A threshold shift is the vacuum step of a blank, which is the same stack with a layer of HfO₂, less this stack's. The learned potential is poor for open 4f shells, so it melted Lu in place of Yb, and only the DFT relaxation tells the two apart. There Yb is trivalent, with its 4f electrons held in the core, so their levels are left out of the gap. Our DFT code has no PAW file of Eu, Gd or Yb with 4f in the core, so VASP calculated these cells. The undoped ones are our DFT code's.", "check_against_measurements": "This method missed its check: for six elements, differences between mean shifts were 0.32 V off, where 0.25 was allowed and predicting no change gives 0.44. That supports a large change's direction, and not its size. The other quantities are unchecked. Measured with Ti alone, in other stacks: about +0.25 V for 1 nm of its oxide (Maeng et al., Applied Physics Letters 96, 082905, 2010). No measured shift was compared for Yb.", "limits": "There is no silicon channel, gate metal or fixed charge, and the layer was put at the interface by hand. The potentials have no explicit long-range electrostatics. PET-MAD's energies favour large dipoles more than r²SCAN's do, so it probably exaggerates differences between layers. The slab's free faces can set its gap. The melt's height is fixed by an assumed volume for each oxide, which the added thickness mostly repeats.", "note": "This is one small glass. Its step scatters from glass to glass by 0.6 to 1.2 V, depending on the layer, so only the mean of many is a prediction. A state's shares are of its weight inside VASP's PAW spheres, and another division would give other shares.", "zero_of_the_shifts": "The blank only adds HfO₂ to HfO₂, which should shift nothing, yet its vacuum step lies 0.26 ± 0.05 V from that of the stack with no layer, for an unknown cause. So the zero of these shifts is unsure by about that much, and those from the blank were mostly more negative than the measured ones. This layer's mean shift is negative from the blank and positive from the stack with no layer, so the calculation doesn't show which way it moves a threshold.", "threshold_shift_of_all_cells_V": {"mean": -0.137, "standard_error": 0.068, "cells": 126, "mean_from_the_stack_with_no_layer": 0.123}, "r2SCAN": {"vacuum_step_hafnia_less_silica_eV": -0.513, "slab_gap_eV": 3.419, "highest_filled_state_shares": {"O": 0.88, "Si": 0.0, "Hf": 0.08, "Ti": 0.0, "Yb": 0.04}, "lowest_empty_state_shares": {"O": 0.11, "Si": 0.01, "Hf": 0.01, "Ti": 0.86, "Yb": 0.01}, "threshold_shift_V": -0.852, "largest_force_left_eV_per_angstrom": 0.417, "dopants": {"Ti": {"effective_coordination_number": 3.92, "oxygen_bond_angstrom": 1.817, "share_of_its_oxygens_on_Si": 0.62, "share_of_its_oxygens_on_Hf": 0.25}, "Yb": {"effective_coordination_number": 5.22, "oxygen_bond_angstrom": 2.205, "share_of_its_oxygens_on_Si": 0.38, "share_of_its_oxygens_on_Hf": 0.58}}, "Si_O_Si_bridges": 42, "oxygens_on_one_Si": 12, "O_O_bonds": 0}, "structure_from_the_learned_potentials": {"cell_angstrom": [10.5, 10.5, 29.0], "elements": "O O O O O Si Si O Si Si Si Si O O O O O O Si O O O Si O Si Si O Si Si O O O O O O Si O O O O Si O O O O Si Si Si O O O Si Si Si O O O O O O O Si O O O Si O O Si Si O O Hf O O O Hf Hf O O O O Hf O O Hf O O Hf O Hf O O O Hf O O O O O Hf Hf O O O O O O O Hf O O O O O O O Hf Hf Hf Hf O O O O O Hf O O Hf Hf O O Hf Hf O O Hf Hf O Hf Hf O O O O Ti Yb O Yb Yb O Yb O O Yb O O O O Ti O O Yb O", "tags": "000111011101001011000011101100111010001100010100101011000010011110001111122112112121112111222211122221122222211211121122211122222212112112111221111111111111111111111", "positions_angstrom": [[0.65, 7.372, 8.582], [7.923, 1.244, 8.811], [8.606, 9.774, 5.798], [0.499, 4.144, 11.724], [3.129, 10.35, 10.764], [8.13, 6.624, 9.855], [7.054, 9.508, 6.24], [7.012, 6.39, 10.992], [8.161, 2.796, 9.142], [5.726, 5.813, 11.778], [3.577, 5.791, 7.173], [2.574, 5.4, 14.803], [9.646, 9.429, 8.105], [1.666, 3.479, 5.246], [8.952, 7.995, 10.08], [0.365, 2.667, 7.344], [0.674, 0.244, 13.287], [1.935, 6.371, 11.018], [6.63, 6.561, 6.976], [2.725, 1.775, 6.867], [2.504, 6.864, 6.574], [7.392, 6.573, 8.42], [1.681, 3.056, 11.682], [1.256, 1.646, 11.044], [7.162, 3.296, 11.838], [6.426, 0.661, 8.548], [5.546, 0.54, 9.891], [9.598, 4.246, 10.987], [10.016, 9.482, 6.537], [9.395, 3.806, 5.473], [9.516, 2.952, 10.003], [9.287, 5.497, 10.024], [5.338, 9.475, 11.955], [0.58, 0.2, 6.354], [7.308, 1.954, 12.631], [1.262, 1.297, 7.357], [8.175, 3.65, 7.786], [7.003, 2.709, 5.547], [6.988, 3.265, 10.202], [4.473, 5.886, 10.772], [0.353, 3.848, 6.197], [1.536, 0.612, 8.786], [5.041, 6.431, 7.264], [4.717, 1.428, 12.338], [3.737, 4.37, 6.427], [1.613, 7.049, 12.488], [5.783, 1.675, 5.856], [3.136, 2.977, 5.862], [8.485, 4.214, 12.165], [4.432, 2.27, 5.129], [0.207, 7.855, 12.544], [7.929, 3.869, 6.199], [3.0, 5.392, 10.263], [1.627, 0.25, 10.322], [6.676, 9.743, 7.813], [6.801, 7.912, 6.071], [5.627, 1.62, 7.49], [6.175, 0.134, 5.414], [5.672, 6.745, 13.132], [0.434, 5.36, 6.814], [0.163, 8.031, 6.121], [10.269, 8.56, 9.32], [0.613, 9.468, 10.396], [5.967, 4.298, 12.382], [1.513, 6.014, 13.701], [0.928, 6.899, 7.027], [2.892, 5.455, 8.604], [7.207, 5.324, 6.089], [4.627, 0.291, 11.206], [1.551, 1.293, 14.148], [2.832, 3.844, 10.831], [2.879, 8.057, 12.802], [1.446, 5.877, 19.365], [1.553, 0.134, 21.858], [10.297, 8.24, 23.868], [3.646, 2.27, 16.467], [8.926, 10.084, 19.707], [3.3, 1.551, 22.342], [3.115, 6.666, 15.712], [2.473, 9.473, 16.47], [6.801, 0.181, 23.813], [3.3, 6.117, 20.191], [10.298, 6.8, 22.345], [3.377, 1.363, 20.199], [1.755, 3.911, 18.682], [8.501, 5.762, 19.73], [5.048, 7.914, 22.055], [10.397, 8.894, 15.356], [1.896, 9.786, 19.869], [4.914, 8.981, 17.146], [5.049, 9.387, 23.443], [8.56, 5.386, 21.859], [3.299, 0.182, 23.815], [8.546, 7.912, 22.057], [5.772, 2.696, 16.983], [4.898, 0.927, 17.984], [7.32, 7.283, 15.988], [6.795, 8.24, 23.871], [5.049, 2.665, 22.051], [6.801, 5.43, 23.814], [5.05, 4.137, 23.442], [5.127, 5.319, 19.703], [8.546, 7.168, 18.361], [10.302, 5.431, 23.818], [3.3, 5.432, 23.816], [3.3, 8.242, 23.869], [8.56, 0.134, 21.859], [1.552, 5.384, 21.859], [10.302, 0.18, 23.816], [0.631, 10.351, 16.704], [4.688, 3.617, 18.579], [8.55, 2.663, 22.056], [0.584, 6.085, 17.51], [3.797, 9.204, 19.825], [1.886, 7.917, 18.743], [1.549, 7.912, 22.058], [8.384, 9.64, 13.454], [3.346, 7.741, 17.33], [3.298, 6.802, 22.344], [6.797, 6.801, 22.345], [1.55, 9.387, 23.444], [9.433, 4.214, 18.806], [9.714, 1.439, 20.013], [1.658, 0.646, 18.344], [5.054, 0.138, 21.858], [10.301, 2.99, 23.866], [8.55, 9.386, 23.444], [6.798, 2.991, 23.868], [1.552, 2.663, 22.054], [1.552, 4.136, 23.443], [8.203, 2.686, 19.392], [3.302, 2.99, 23.868], [6.652, 6.703, 20.167], [5.266, 0.027, 19.744], [6.799, 1.553, 22.343], [10.317, 6.454, 20.306], [9.112, 5.244, 15.636], [8.553, 4.136, 23.443], [3.006, 2.393, 18.464], [6.943, 9.456, 19.337], [4.204, 0.111, 16.106], [10.301, 1.549, 22.342], [5.051, 5.387, 21.857], [0.013, 9.185, 20.25], [9.527, 10.021, 17.768], [3.769, 4.752, 13.95], [10.088, 9.274, 13.555], [0.107, 4.187, 16.805], [5.741, 1.312, 15.278], [6.584, 0.254, 13.535], [9.48, 7.183, 16.489], [6.801, 1.434, 20.26], [4.266, 2.76, 14.121], [1.992, 2.641, 13.248], [6.998, 4.268, 19.765], [6.55, 7.828, 17.946], [4.875, 6.494, 18.076], [5.976, 4.054, 15.598], [1.785, 4.304, 15.653], [0.685, 1.509, 15.542], [4.6, 8.298, 13.21], [3.04, 0.784, 14.484], [7.604, 2.269, 17.594], [7.161, 5.585, 14.854], [5.015, 9.338, 14.56]]}, "structure_after_r2SCAN": {"cell_angstrom": [10.5, 10.5, 29.0], "elements": "O O O O O Si Si O Si Si Si Si O O O O O O Si O O O Si O Si Si O Si Si O O O O O O Si O O O O Si O O O O Si Si Si O O O Si Si Si O O O O O O O Si O O O Si O O Si Si O O Hf O O O Hf Hf O O O O Hf O O Hf O O Hf O Hf O O O Hf O O O O O Hf Hf O O O O O O O Hf O O O O O O O Hf Hf Hf Hf O O O O O Hf O O Hf Hf O O Hf Hf O O Hf Hf O Hf Hf O O O O Ti Yb O Yb Yb O Yb O O Yb O O O O Ti O O Yb O", "tags": "000111011101001011000011101100111010001100010100101011000010011110001111122112112121112111222211122221122222211211121122211122222212112112111221111111111111111111111", "positions_angstrom": [[0.65, 7.372, 8.582], [7.923, 1.244, 8.811], [8.606, 9.774, 5.798], [0.54, 4.06, 11.802], [3.065, 10.454, 10.795], [8.127, 6.584, 9.864], [7.054, 9.508, 6.24], [7.029, 6.281, 10.983], [8.184, 2.795, 9.132], [5.725, 5.652, 11.717], [3.577, 5.791, 7.173], [2.857, 5.153, 14.671], [9.646, 9.429, 8.105], [1.666, 3.479, 5.246], [8.911, 7.983, 10.059], [0.365, 2.667, 7.344], [0.788, -0.084, 13.127], [2.062, 6.109, 11.108], [6.63, 6.561, 6.976], [2.725, 1.775, 6.867], [2.504, 6.864, 6.574], [7.392, 6.573, 8.42], [1.657, 2.901, 11.634], [1.004, 1.57, 11.011], [7.223, 3.188, 11.789], [6.426, 0.661, 8.548], [5.49, 0.605, 9.833], [9.668, 4.24, 11.016], [10.016, 9.482, 6.537], [9.395, 3.806, 5.473], [9.53, 2.982, 9.993], [9.335, 5.506, 10.083], [5.303, 9.417, 11.708], [0.58, 0.2, 6.354], [7.505, 1.829, 12.503], [1.262, 1.297, 7.357], [8.175, 3.65, 7.786], [7.003, 2.709, 5.547], [7.009, 3.28, 10.173], [4.584, 5.516, 10.596], [0.353, 3.848, 6.197], [1.536, 0.612, 8.786], [5.041, 6.431, 7.264], [4.837, 1.393, 12.318], [3.737, 4.37, 6.427], [1.623, 6.786, 12.538], [5.783, 1.675, 5.856], [3.136, 2.977, 5.862], [8.546, 4.148, 12.21], [4.432, 2.27, 5.129], [0.13, 7.417, 12.405], [7.929, 3.869, 6.199], [3.048, 5.17, 10.224], [1.547, 0.226, 10.323], [6.676, 9.743, 7.813], [6.801, 7.912, 6.071], [5.627, 1.62, 7.49], [6.175, 0.134, 5.414], [5.47, 6.71, 12.899], [0.434, 5.36, 6.814], [0.163, 8.031, 6.121], [10.24, 8.533, 9.317], [0.596, 9.407, 10.398], [6.128, 4.218, 12.435], [1.54, 5.878, 13.904], [0.928, 6.899, 7.027], [2.892, 5.455, 8.604], [7.207, 5.324, 6.089], [4.605, 0.317, 11.156], [1.718, 0.94, 13.954], [2.763, 3.596, 10.65], [2.744, 7.954, 12.794], [1.83, 5.262, 18.937], [1.968, -0.53, 21.378], [10.713, 7.575, 23.388], [3.913, 1.742, 16.283], [9.244, 9.525, 19.293], [3.716, 0.886, 21.862], [3.465, 6.247, 15.691], [2.855, 8.969, 16.311], [7.217, -0.484, 23.333], [3.742, 5.602, 19.627], [10.714, 6.135, 21.865], [3.805, 0.627, 19.818], [2.131, 3.273, 18.367], [8.92, 5.18, 19.208], [5.464, 7.249, 21.575], [10.693, 8.448, 15.092], [2.203, 9.161, 19.448], [5.394, 8.572, 16.776], [5.465, 8.722, 22.963], [8.976, 4.721, 21.379], [3.715, -0.483, 23.335], [8.962, 7.247, 21.577], [6.18, 2.17, 16.745], [5.299, 0.449, 17.69], [8.008, 6.556, 15.209], [7.211, 7.575, 23.391], [5.465, 2.001, 21.571], [7.216, 4.766, 23.334], [5.465, 3.472, 22.962], [5.608, 4.82, 19.239], [8.987, 6.438, 17.7], [10.718, 4.766, 23.338], [3.715, 4.767, 23.336], [3.716, 7.577, 23.389], [8.976, -0.531, 21.379], [1.967, 4.719, 21.379], [10.717, -0.485, 23.336], [0.978, 9.869, 16.402], [5.034, 3.101, 18.277], [8.965, 1.998, 21.576], [1.046, 5.332, 17.094], [4.157, 8.539, 19.174], [2.134, 7.336, 18.379], [1.964, 7.248, 21.578], [8.492, 9.437, 13.333], [3.879, 7.337, 17.3], [3.714, 6.137, 21.864], [7.213, 6.136, 21.865], [1.965, 8.722, 22.964], [9.9, 3.571, 18.43], [10.143, 0.845, 19.634], [1.974, 0.125, 18.049], [5.47, -0.526, 21.378], [10.717, 2.325, 23.386], [8.966, 8.721, 22.964], [7.213, 2.326, 23.388], [1.968, 1.998, 21.574], [1.968, 3.471, 22.963], [8.658, 2.103, 19.003], [3.717, 2.326, 23.388], [7.164, 6.074, 19.798], [5.718, -0.691, 19.268], [7.214, 0.888, 21.863], [10.701, 5.86, 19.84], [9.649, 4.305, 15.328], [8.968, 3.471, 22.963], [3.419, 1.811, 18.233], [7.359, 8.758, 18.776], [4.469, -0.325, 15.846], [10.716, 0.885, 21.862], [5.466, 4.722, 21.377], [0.333, 8.605, 19.788], [9.853, 9.649, 17.394], [3.837, 4.624, 13.494], [10.17, 8.948, 13.38], [0.661, 3.33, 16.528], [6.01, 0.928, 15.098], [6.693, 0.069, 13.292], [10.118, 6.35, 15.888], [7.289, 0.697, 19.773], [4.222, 2.668, 14.224], [2.082, 2.337, 13.116], [7.412, 3.675, 19.228], [7.138, 7.323, 17.061], [5.546, 6.052, 17.644], [6.146, 3.575, 15.337], [2.443, 3.741, 15.376], [0.919, 1.176, 15.405], [4.532, 8.234, 12.936], [3.182, 0.395, 14.29], [8.027, 1.736, 17.206], [7.793, 4.643, 14.451], [5.249, 9.11, 14.293]]}, "run_times": ["melt and quench of 2 cells with the learned potential PET-MAD, 64 runs (165 atoms): 2,220 to 6,643 s each on 4 vCPUs (AMD EPYC, Intel Xeon).", "r²SCAN relaxation in VASP, 127 runs (165 atoms): 1,233 to 15,288 s each on 16 vCPUs (AMD EPYC, Intel Xeon).", "HSE06 single point in VASP, 4 runs (165 atoms): 1,239 to 1,842 s each on 16 vCPUs (AMD EPYC, Intel Xeon)."]}